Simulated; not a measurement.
{"formula": "Cs2LiIr(CN)6", "space_group": "Fm-3m", "property": "elastic stiffness", "method": {"name": "r²SCAN, from the stresses under strains of about 1% with the atoms relaxed, at 0 K", "program": "dft", "known_error": "In our tests of r²SCAN on semiconductors and insulators without moments, the bulk modulus was typically 6% from the measured one (167 crystals), and the shear modulus 4%, mostly too high (57)."}, "notes": ["The constants are the independent ones, in Voigt's notation.", "The first three moduli are a polycrystal's, as Hill's means of Reuss's and Voigt's bounds, and they give the sound speeds and the Debye temperature. The hydrostatic bulk modulus is a single crystal's, in the limit of zero pressure. The minimum conductivity is Cahill's estimate of what vibrations alone would carry in the same solid fully disordered, at high temperature, and isn't the crystal's.", "An elastically stable crystal can still have unstable vibrations.", "The values leave out spin–orbit coupling.", "The remaining notes are on the crystal's structure and ground state.", "The gap in r²SCAN is typically 20 to 30% too narrow, by our tests.", "With spin–orbit coupling a gap in r²SCAN is usually too narrow, so it needn't be nearer the real one than the gap without."], "caution": "Some of these results are doubtful; see the notes after them.", "values": {"bulk_modulus_GPa": 27.9, "shear_modulus_GPa": 5.2, "young_modulus_GPa": 14.6, "poisson_ratio": 0.41, "elastically_stable": true, "elastic_constants_GPa": {"C11": 51.4, "C12": 16.2, "C44": 1.5}, "density_g_per_cm3": 3.35, "hydrostatic_bulk_modulus_GPa": 27.9, "bulk_modulus_bounds_GPa": [27.9, 27.9], "shear_modulus_bounds_GPa": [2.4, 7.9], "universal_anisotropy_index": 12, "bulk_over_shear_modulus": 5.41, "young_moduli_along_x_y_z_GPa": [43.6, 43.6, 43.6], "linear_compressibilities_along_x_y_z_per_TPa": [11.9, 11.9, 11.9], "longitudinal_sound_speed_km_per_s": 3.22, "transverse_sound_speed_km_per_s": 1.24, "mean_sound_speed_km_per_s": 1.41, "debye_temperature_K": 156, "minimum_lattice_thermal_conductivity_W_per_m_K": 0.44}, "structure": {"cell": {"a": 10.719}, "sites": [["Cs", "8c", 0.25, 0.25, 0.25], ["Li", "4a", 0, 0, 0], ["Ir", "4b", 0.5, 0.5, 0.5], ["C", "24e", 0.3127, 0, 0], ["N", "24e", 0.2043, 0, 0]], "relaxed_in": "r²SCAN", "starting_structure": "a measured one from the Crystallography Open Database"}, "ground_state": {"method": "r²SCAN", "program": "dft", "energy_above_hull_meV_per_atom": 14, "magnetic_order": "none"}, "notes_on_the_results": {"notes": ["The crystal is so anisotropic that its polycrystal's shear modulus, and what follows from that, is only a rough guide.", "Its softest strain costs so little that a small error could make it unstable, so the shear modulus, and all that follows from that, is rough."]}, "run_times": {"this_property": ["r²SCAN relaxation in a fixed cell for the elastic constants, 2 runs (16 atoms, 4×4×4 k-mesh, 5 steps): 11 to 12 s each on 16 vCPUs (AMD EPYC).", "r²SCAN relaxation in a fixed cell for the elastic constants (16 atoms, 4×4×4 k-mesh, 1 step): 9 s on 4 vCPUs (AMD EPYC).", "Together these used 6.7 vCPU-minutes."]}}